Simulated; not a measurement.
{"formula": "GaN", "space_group": "P6_3mc", "property": "point defect", "of": {"defect": "interstitial N"}, "method": {"name": "HSE06 supercell at one k-point, with the atoms relaxed from where r²SCAN left them after a search in PBEsol, and corrected for its size, with r²SCAN's changes of energy in a larger supercell of 140 atoms", "program": "VASP 6.6.1, with our DFT code for the band gap and the permittivities, and pydefect 0.10.1 for the correction", "known_error": "This sort of defect wasn't checked systematically, but donors' levels deeper than 0.1 eV were 0.3 eV from measured ones on average, and anion vacancies' 0.5 eV; those tests had no larger supercell and no relaxation in the hybrid."}, "notes": ["Charges from +3 to −3 were calculated, in a supercell of 72 atoms whose images lie 9.5 Å apart. There, at one mean-value k-point, away from Γ, VASP relaxed 28 defect structures with PBEsol, and then, with r²SCAN, the best at each charge that the defect held. A relaxation stops, often at its first step in the second functional, once it is predicted to gain under 4 meV more in the first or 8 meV in the second, and that gain is counted. One that runs out of steps may have up to 50 meV left. The size correction (after Kumagai and Oba) uses a static permittivity of 9.6 to 10.6 by axis.", "Each charge's spin was chosen in PBEsol, at a k-point that splits degenerate levels, so a higher one may be the true one. Only the nearest neighbours are listed, so longer bonds may be left out.", "The remaining notes are on the crystal's structure and ground state.", "The gap in r²SCAN is typically 20 to 30% too narrow, by our tests."], "caution": "Some of these results are doubtful; see the notes after them.", "structure": {"cell": {"a": 3.183, "c": 5.183}, "sites": [["Ga", "2b", "1/3", "2/3", 0], ["N", "2b", "1/3", "2/3", 0.3768]], "relaxed_in": "r²SCAN", "starting_structure": "a calculated one from the Materials Project"}, "values": {"host_band_gap_eV": 3.2, "stable_charges": [2, 1, 0, -1], "transition_levels": [{"charges": "+2/+1", "above_valence_band_eV": 0.35, "below_conduction_band_eV": 2.85}, {"charges": "+1/0", "above_valence_band_eV": 2.0, "below_conduction_band_eV": 1.2}, {"charges": "0/-1", "above_valence_band_eV": 2.65, "below_conduction_band_eV": 0.55}], "capture_of_a_carrier": {"charge_before": 0, "captures": "hole", "zero_phonon_line_eV": 2.0, "relaxation_energy_eV": 1.0, "mean_phonon_energy_meV": 94, "huang_rhys_factor": null, "classical_barrier_to_nonradiative_capture_eV": 0.25, "emission_peak_if_radiative_eV": 0.99, "emission_width_at_300_K_eV": 0.74}}, "ground_state": {"method": "r²SCAN", "program": "our DFT code", "energy_above_hull_meV_per_atom": 0, "magnetic_order": "none"}, "notes_on_the_results": {"notes": ["VASP then relaxed the perfect cell and seven of the defect's structures in HSE06, on the same lattice. The perfect cell's atoms hardly moved. The valence-band top is the perfect cell's highest level, moved by r²SCAN's step from its k-point to the true top, and the gap of 3.2 eV is HSE06's by our DFT code.", "With r²SCAN, VASP also relaxed the states that are stable or nearly so in a larger supercell, of 140 atoms whose images lie 12.2 Å apart, and corrected them likewise. That changed their energies by −0.37 eV at +3, −0.17 eV at +2, −0.15 eV at +1, −0.09 eV at 0 and −0.09 eV at −1. HSE06 wasn't run in that cell, and its energies at those charges are given the same changes.", "As the Fermi level rises through the gap, the defect's charge goes from +2 to +1, then 0, then −1. (+2/+1) lies 0.35 eV above the valence-band top and 2.85 eV below the conduction-band bottom. (+1/0) lies 2.00 eV above the valence-band top and 1.20 eV below the conduction-band bottom. (0/−1) lies 2.65 eV above the valence-band top and 0.55 eV below the conduction-band bottom.", "Counting from the valence-band top, the study from r²SCAN's energies, in the same gap, has (+2/+1) at 0.36 eV; (+1/0) at 2.00 eV; (0/−1) at 2.61 eV.", "At a charge of −1, it has 1 N at 1.45 Å, and one N atom has moved 0.8 Å away from it. At a charge of 0, with one unpaired electron and 56% of the atoms' spin on one N, it has 1 N at 1.35 Å, and one N atom has moved 0.7 Å away from it. At a charge of +1, with two unpaired electrons and 74% of the atoms' spin on two N, it has 1 N at 1.26 Å. At a charge of +2, with one unpaired electron and 75% of the atoms' spin on two N, it has 1 N at 1.19 Å.", "The defect's own relaxation in HSE06 gained 0.12 eV at +3, 0.05 eV at +2, 0.03 eV at +1, 0.02 eV at 0, 0.01 eV at −1, 0.01 eV at −2 and 0.02 eV at −3.", "At a charge of 0 the defect can capture a hole from the valence-band top, which frees 2.00 eV. The atoms then move, by 6.5 amu^½ Å in mass-weighted distance, and give 1.00 eV to phonons, so the emission peaks at 0.99 eV. Of that relaxation, 0.19 eV is the correction for the cell's size, mostly for the ions' polarisation beyond it. The motion and its forces are only those within the cell. By the forces that set off that motion, the phonons' mean energy is 94 meV, and so the Huang–Rhys factor is 11. That makes the band 0.72 eV wide at half its height in the cold, and 0.74 eV at 300 K. The two states' parabolas cross 0.25 eV up, which is the classical barrier to capture without light. Any error in HSE06's gap passes into these energies. Stiff modes rule the phonons' mean energy, and far softer ones the atoms' motion, so that Huang–Rhys factor can't be trusted. In our one test, HSE06 put the emission of C in GaN 0.6 eV too low.", "HSE06 often makes so wide a gap too narrow, by a few tenths of an eV or, in the widest, by over 2 eV, so levels may lie further from one edge or both than is given, and one just inside the true gap may be missed."]}, "run_times": {"this_property": ["Our DFT code, r²SCAN single point (4 atoms, 245 k-points): 5 s on 4 vCPUs (AMD EPYC).", "Our DFT code, HSE06 single point (4 atoms, 245 k-points): 9 s on 16 vCPUs (AMD EPYC).", "Our DFT code, r²SCAN single point with band energies (4 atoms, 486 k-points, bands at 4 k-points): 3 s on 4 vCPUs (AMD EPYC).", "Our DFT code, r²SCAN DFPT Γ-point phonons, permittivity and Born charges with their ground state (4 atoms, 486 k-points, 486-point k-mesh for the density and further k-points of its own for the field's response): 17 s on 4 vCPUs (AMD EPYC).", "pydefect, finite-size charge corrections, 44 runs: 2 to 3 s each on 4 vCPUs, summing to 94 s.", "Its runs, timed or not, include those on the perfect crystal, and the semilocal search for the defect's structures."]}}